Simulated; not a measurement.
{"formula": "V6MnRu", "space_group": "Amm2", "property": "Bader charges", "method": {"name": "r²SCAN, with Bader's analysis of the density", "program": "our DFT code", "known_error": "In our tests on over 100 crystals, our DFT code's and VASP's mean charges of an element differed by 0.01 e in the median, and by about 0.3 e at most, in perchlorates, where our DFT code's match a calculation with all the electrons."}, "notes": ["Sites are numbered by element in the order of the structure's list, and are given only where an element's atoms differ by 0.05 e or more.", "A Bader charge is not an oxidation state: in a salt it's usually smaller, and in an alloy it also counts how the atoms share the space.", "Our own script averages the atoms' charges, and gives any maximum of the density on a bond between two like atoms of a non-metal or metalloid to those atoms.", "Electrons between the atoms, as in an electride, count as an atom's unless the density has a maximum there.", "The remaining notes are on the crystal's structure and ground state.", "r²SCAN can give a metal moments that are too large, or that the real one lacks, and can choose the wrong order."], "structure": {"cell": {"a": 4.175, "b": 5.937, "c": 8.308}, "sites": [["V", "2a", 0, 0, 0], ["V", "2b", 0.5, 0, 0.244], ["V", "4d", 0, 0.2474, 0.2461], ["V", "4e", 0.5, 0.2476, 0.4959], ["Mn", "2a", 0, 0, 0.4933], ["Ru", "2b", 0.5, 0, 0.7456]], "relaxed_in": "r²SCAN", "starting_structure": "a calculated one from the Alexandria database"}, "values": {"mean_charges_e": {"V": 0.43, "Mn": -0.82, "Ru": -1.75}, "charges_of_unlike_sites_e": {"V1": 0.23, "V2": 0.24, "V3": 0.52, "V4": 0.53}, "mean_basin_volumes_Å3": {"V": 11.4, "Mn": 14.8, "Ru": 19.6}}, "ground_state": {"method": "r²SCAN", "program": "our DFT code", "energy_above_hull_meV_per_atom": 41, "magnetic_order": "ferrimagnetic"}, "run_times": {"this_property": ["Our DFT code, r²SCAN single point with Bader charges (8 atoms, 864 k-points, spin-polarised): 74 s on 16 vCPUs (AMD EPYC)."]}}